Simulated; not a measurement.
{"guest": "N", "face": "CoSi(100)", "about": "N on the face and between the atoms under it. That bears on whether it gathers at the face of a growing film of CoSi, or is buried in it. The face was cut from the crystal with a = 4.42 Å, with Co and Si outermost. In r²SCAN+rVV10 a thinner clean slab has a lower magnetic state, which isn't used.", "coverage": "1 N atom in the cell, or 1.3 on each nm²", "method": "Plane-wave PAW DFT in VASP 6.6.1, with its usual datasets at 450 eV. rev-vdW-DF2 made the structures, from the proposals of the learned potential PET-MAD. RPBE, BEEF-vdW and r²SCAN+rVV10 are single points on those, with all lengths scaled to each one's own lattice. The face is an ideal one, in a small cell with no other defect, and energies are electronic unless they say otherwise. The slab is Co40Si40, 9.7 Å thick with its lowest 24 atoms held, in a cell of 0.78 nm² by 23.3 Å. Its k-mesh is 3×3 for structures and 4×4 shifted for energies, which are extrapolated from a Gaussian smearing of 0.2 eV, and have a dipole correction. The slab's runs have no spin, and each state was tested for a magnet from one start in rev-vdW-DF2. Against rev-vdW-DF2's, lengths are +0.9% in RPBE, +0.3% in BEEF-vdW, -0.9% in r²SCAN+rVV10. A depth is measured from the surface that a ball of radius 4 Å traces as it rolls over the film's nuclei. An atom is on the face where that is negative, shallow down to 2.15 Å, and deep from there to 4.3 Å.", "search": "PET-MAD relaxed 224 starts of the atom, on the face and under it, and found 31 minima that leave the other atoms on their sites. DFT relaxed the lowest few of each zone, and also started in up to three shallow holes where PET-MAD has no minimum. A zone's state is the lowest that ended there. Any structure in which whole planes of the film had slid was set aside, even if lower, since these values are for the unfaulted film. PET-MAD then tried 96 bands between near minima, and 48 pushes of the atom. A top is the highest saddle that DFT converged on the lowest route that was found between two states, and was followed down on both sides. A route may begin at any site on the face whose depth is less than −0.8 Å, since moves along the face are taken to be easier. A lower state or route may exist, and a hop this near the face needn't have the bulk's barrier.", "known_errors": ["Our check against measurements, mostly quoted ones, had only lone atoms in pure metals, with no halogen and only two on a lattice site. It added the interstitials' zero-point energies. For the deepest H's energy against the enthalpy of solution in the bulk, in 14 cases (H), rev-vdW-DF2 was off by a mean 0.11 eV (24% of their mean size), and by 21% in the changes between them, which met our mark. The first figure is 42% in RPBE, 52% in BEEF-vdW and 23% in r²SCAN+rVV10. For the face's state against the deepest, beside the enthalpy of segregation, in 15 cases (C, S, Si and H), rev-vdW-DF2 was off by a mean 0.29 eV (23% of their mean size), and by 56% in the changes between them, which missed our mark. The first figure is 25% in RPBE, 25% in BEEF-vdW and 30% in r²SCAN+rVV10. Those on a lattice site were off by 0.70 eV (50%) and 0.75 eV (79%), against measurements that we had marked beforehand as weak.", "For the barriers against measured ones, most of which are of diffusion in the bulk and were set beside the inner hop's, in 15 cases (C, H, N and O), rev-vdW-DF2 was off by a mean 0.24 eV (18% of their mean size), and by 34% in the changes between them, which missed our mark. The first figure is 17% in RPBE, 19% in BEEF-vdW and 19% in r²SCAN+rVV10.", "In random samples, the differences between a case's states and tops moved by a mean 0.01 eV (1% of their mean size) and at most 0.10 eV, in 174 cases, with two more k-points each way in rev-vdW-DF2. Lone atoms' formation energies then moved by a mean 0.01 eV (1% of their mean size) and at most 0.14 eV, in 171 cases. The Bader charges' grid wasn't tested.", "Our DFT code, a second code with its own datasets, differed on the energies between states and tops by a mean 0.02 eV (1% of their mean size) and at most 0.14 eV, in 122 cases, and in r²SCAN+rVV10 by a mean 0.02 eV (1% of their mean size) and at most 0.15 eV, in 122 cases. It didn't repeat the formation energies.", "On lattice sites, a larger slab moved those differences in rev-vdW-DF2 by a mean 0.11 eV (13% of their mean size) and at most 0.53 eV, in 18 cases, and the formation energies by a mean 0.09 eV (5% of their mean size) and at most 0.59 eV, in 20 cases.", "Between the atoms, a larger slab moved those differences in rev-vdW-DF2 by a mean 0.08 eV (4% of their mean size) and at most 0.37 eV, in 9 cases, and the formation energies by a mean 0.05 eV (4% of their mean size) and at most 0.20 eV, in 9 cases.", "With three times the starts, on the same potential, 1 of 119 states and 1 of 15 tops were new or over 0.05 eV lower."], "states": {"on the face": {"formation_energy_eV": {"from": "NH3 less 3/2 H2, in the gas", "rev-vdW-DF2": 0.79, "RPBE": 1.16, "BEEF-vdW": 0.89, "r²SCAN+rVV10": 0.84, "range": "0.37 eV, 40% of their mean size", "signs": "agree"}, "in_rev-vdW-DF2": {"depth_Å": -1.15, "height_over_the_clean_face's_outermost_atoms_Å": 0.55, "nearest_neighbours_Å": {"Si": [1.72, 1.78], "Co": [2.05]}, "bader_charge_e": -1.82, "largest_move_of_a_film_atom_Å": 0.29, "strain_energy_of_the_film_without_its_guests_on_the_structures_mesh_eV": 0.36, "wavenumbers_cm-1": "240 461 718", "it_and_its_neighbours_Å": "N 0.00 0.00 0.55; Si -0.99 -1.33 0.08; Si 0.69 1.13 -0.65; Co -1.63 1.10 -0.05"}}, "shallow": {"formation_energy_eV": {"from": "NH3 less 3/2 H2, in the gas", "rev-vdW-DF2": 2.27, "RPBE": 2.87, "BEEF-vdW": 2.65, "r²SCAN+rVV10": 2.59, "range": "0.60 eV, 23% of their mean size", "signs": "agree"}, "energy_over_that_on_the_face_eV": {"rev-vdW-DF2": 1.48, "RPBE": 1.71, "BEEF-vdW": 1.76, "r²SCAN+rVV10": 1.75, "range": "0.28 eV, 17% of their mean size", "signs": "agree"}, "in_rev-vdW-DF2": {"depth_Å": 0.65, "height_over_the_clean_face's_outermost_atoms_Å": -1.26, "nearest_neighbours_Å": {"Si": [1.76, 1.81], "Co": [1.83, 2.0, 2.01]}, "bader_charge_e": -1.74, "largest_move_of_a_film_atom_Å": 0.55, "strain_energy_of_the_film_without_its_guests_on_the_structures_mesh_eV": 1.21, "wavenumbers_cm-1": "476 588 725", "it_and_its_neighbours_Å": "N 0.00 0.00 -1.26; Si -0.87 1.12 -0.23; Si 1.53 -0.10 -2.22; Co 0.06 -1.70 -0.59; Co -0.81 -0.12 -3.09; Co 1.42 0.82 -0.10"}}, "deep": {"formation_energy_eV": {"from": "NH3 less 3/2 H2, in the gas", "rev-vdW-DF2": 2.99, "RPBE": 3.54, "BEEF-vdW": 3.31, "r²SCAN+rVV10": 3.39, "range": "0.55 eV, 17% of their mean size", "signs": "agree"}, "energy_over_that_on_the_face_eV": {"rev-vdW-DF2": 2.2, "RPBE": 2.38, "BEEF-vdW": 2.42, "r²SCAN+rVV10": 2.55, "range": "0.35 eV, 15% of their mean size", "signs": "agree"}, "in_rev-vdW-DF2": {"depth_Å": 2.51, "height_over_the_clean_face's_outermost_atoms_Å": -2.84, "nearest_neighbours_Å": {"Si": [1.73, 1.73], "Co": [1.84, 1.99, 2.07]}, "bader_charge_e": -1.81, "largest_move_of_a_film_atom_Å": 0.51, "strain_energy_of_the_film_without_its_guests_on_the_structures_mesh_eV": 1.53, "wavenumbers_cm-1": "421 619 836", "it_and_its_neighbours_Å": "N 0.00 0.00 -2.84; Si 0.88 -1.02 -1.76; Si -0.90 1.48 -2.96; Co 0.69 0.04 -4.54; Co -1.74 -0.94 -3.02; Co 1.48 1.28 -2.17"}}}, "barriers": {"rates": "By transition-state theory for one atom, at kT/h over the highest in free energy of the top and the two states, with no tunnelling or count of equivalent paths. Only that atom vibrates, harmonically and as in rev-vdW-DF2, with modes under 50 cm⁻¹ raised to that. At a top it has the two modes across its own motion.", "°C": [200, 300, 400], "from the face to the shallow state": {"route": "PET-MAD's route has 1 saddle. DFT tried the tops of 3 routes.", "inward": {"barrier_eV": {"rev-vdW-DF2": 2.12, "RPBE": 2.22, "BEEF-vdW": 2.3, "r²SCAN+rVV10": 2.49, "range": "0.37 eV, 16% of their mean size"}, "rev-vdW-DF2_zero_point_change_to_the_top_eV": -0.01, "rev-vdW-DF2_prefactor_at_300_°C_per_s": "4.9e+12", "log10_rate_constant_per_s": {"rev-vdW-DF2": [-9.8, -5.9, -3.1], "RPBE": [-10.8, -6.7, -3.8], "BEEF-vdW": [-11.7, -7.4, -4.4], "r²SCAN+rVV10": [-13.8, -9.2, -5.9], "range": [4.0, 3.3, 2.8]}}, "outward": {"barrier_eV": {"rev-vdW-DF2": 0.64, "RPBE": 0.51, "BEEF-vdW": 0.53, "r²SCAN+rVV10": 0.75, "range": "0.24 eV, 40% of their mean size"}, "rev-vdW-DF2_zero_point_change_to_the_top_eV": -0.03, "rev-vdW-DF2_prefactor_at_300_°C_per_s": "8.5e+12", "log10_rate_constant_per_s": {"rev-vdW-DF2": [6.4, 7.6, 8.4], "RPBE": [7.8, 8.7, 9.4], "BEEF-vdW": [7.5, 8.5, 9.2], "r²SCAN+rVV10": [5.3, 6.7, 7.6], "range": [2.5, 2.0, 1.8]}}, "top_in_rev-vdW-DF2": {"depth_Å": 0.01, "height_over_the_clean_face's_outermost_atoms_Å": -0.57, "nearest_neighbours_Å": {"Si": [1.72, 1.86], "Co": [1.82, 1.84]}, "bader_charge_e": -1.77, "largest_move_of_a_film_atom_Å": 0.51, "strain_energy_of_the_film_without_its_guests_on_the_structures_mesh_eV": 1.93, "wavenumbers_cm-1": "556 727", "it_and_its_neighbours_Å": "N 0.00 0.00 -0.57; Si -1.32 1.08 -0.37; Co 1.35 0.95 0.22; Co -0.38 -1.78 -0.81; Si 0.95 -0.16 -2.15"}, "minima_on_its_two_sides_in_rev-vdW-DF2": {"outer": {"is": "on the face", "depth_Å": -1.31, "eV_against_the_top_on_the_structures_mesh": -1.81}, "inner": {"is": "shallow", "depth_Å": 0.65, "eV_against_the_top_on_the_structures_mesh": -0.62}}}, "from the shallow state to the deep state": {"route": "PET-MAD had only a detour, so DFT searched from the straight line between the two states.", "inward": {"barrier_eV": {"rev-vdW-DF2": 1.69, "RPBE": 1.64, "BEEF-vdW": 1.67, "r²SCAN+rVV10": 1.93, "range": "0.29 eV, 17% of their mean size"}, "rev-vdW-DF2_zero_point_change_to_the_top_eV": -0.03, "rev-vdW-DF2_prefactor_at_300_°C_per_s": "9.5e+12", "log10_rate_constant_per_s": {"rev-vdW-DF2": [-4.7, -1.6, 0.6], "RPBE": [-4.1, -1.1, 1.0], "BEEF-vdW": [-4.5, -1.4, 0.8], "r²SCAN+rVV10": [-7.3, -3.7, -1.2], "range": [3.2, 2.6, 2.2]}}, "outward": {"barrier_eV": {"rev-vdW-DF2": 0.97, "RPBE": 0.96, "BEEF-vdW": 1.01, "r²SCAN+rVV10": 1.13, "range": "0.17 eV, 17% of their mean size"}, "rev-vdW-DF2_zero_point_change_to_the_top_eV": -0.04, "rev-vdW-DF2_prefactor_at_300_°C_per_s": "9.5e+12", "log10_rate_constant_per_s": {"rev-vdW-DF2": [3.0, 4.8, 6.1], "RPBE": [3.1, 4.9, 6.1], "BEEF-vdW": [2.6, 4.4, 5.7], "r²SCAN+rVV10": [1.3, 3.4, 4.9], "range": [1.8, 1.5, 1.2]}}, "top_in_rev-vdW-DF2": {"depth_Å": 1.84, "height_over_the_clean_face's_outermost_atoms_Å": -2.28, "nearest_neighbours_Å": {"Si": [1.72, 1.88], "Co": [1.79, 2.17]}, "bader_charge_e": -1.72, "largest_move_of_a_film_atom_Å": 0.67, "strain_energy_of_the_film_without_its_guests_on_the_structures_mesh_eV": 1.64, "wavenumbers_cm-1": "417 836", "it_and_its_neighbours_Å": "N 0.00 0.00 -2.28; Si 1.60 -0.41 -1.80; Co -1.42 -0.48 -3.24; Si -0.29 1.78 -2.81; Co -0.28 -1.62 -0.86"}, "minima_on_its_two_sides_in_rev-vdW-DF2": {"outer": {"is": "shallow", "depth_Å": 0.65, "eV_against_the_top_on_the_structures_mesh": -1.67}, "inner": {"is": "deep", "depth_Å": 2.52, "eV_against_the_top_on_the_structures_mesh": -0.96}}}}, "doubts": ["Some of these results are doubtful; see the notes after them."], "notes_on_the_results": {"doubts": ["The clean slab may be a magnet, as its test with spin gave no usable energy.", "The top before the deep state may be too high, as another route couldn't be settled in DFT. The search hadn't ended after 117 DFT calculations."]}, "run_times": ["rev-vdW-DF2 single points on a crystal at several volumes in VASP (8 atoms): 525 s on 16 vCPUs (AMD EPYC).", "RPBE single points on a crystal at several volumes in VASP (8 atoms): 93 s on 16 vCPUs (AMD EPYC).", "BEEF-vdW single points on a crystal at several volumes in VASP (8 atoms): 598 s on 16 vCPUs (AMD EPYC).", "r²SCAN+rVV10 single points on a crystal at several volumes in VASP (8 atoms): 354 s on 16 vCPUs (AMD EPYC).", "a search with the learned potential PET-MAD, 5 runs (80 to 81 atoms): 31 to 6,214 s each on 16 vCPUs (AMD EPYC).", "rev-vdW-DF2 relaxation of a slab in VASP, with the learned potential PET-MAD choosing the steps, 16 runs (80 to 81 atoms): 737 to 5,129 s each on 16 vCPUs (AMD EPYC, Intel Xeon).", "rev-vdW-DF2 single point on a slab in VASP, with Bader's charges by critic2, 8 runs (80 to 81 atoms): 431 to 1,234 s each on 16 vCPUs (AMD EPYC).", "RPBE, BEEF-vdW and r²SCAN+rVV10 single points on a slab in VASP, 6 runs (80 to 81 atoms): 2,099 to 5,351 s each on 16 vCPUs (AMD EPYC).", "rev-vdW-DF2 test for spin in VASP (80 atoms): 7,568 s on 16 vCPUs (AMD EPYC).", "rev-vdW-DF2 test for spin, force constants of a guest, and single point without it in VASP, 5 runs (81 atoms): 4,081 to 10,583 s each on 16 vCPUs (AMD EPYC).", "rev-vdW-DF2 search for a saddle in VASP, with the learned potential PET-MAD choosing the steps, 12 runs (81 atoms): 1,205 to 3,142 s each on 16 vCPUs (AMD EPYC, Intel Xeon).", "rev-vdW-DF2 relaxations from a saddle's two sides in VASP, with the learned potential PET-MAD choosing the steps, 3 runs (81 atoms): 2,397 to 6,311 s each on 16 vCPUs (AMD EPYC).", "rev-vdW-DF2 band between two minima in VASP, with the learned potential PET-MAD choosing the steps, 4 runs (81 atoms): 7,415 to 29,006 s each on 32 vCPUs (AMD EPYC).", "rev-vdW-DF2 relaxation of a molecule, and its single points in four functionals, in VASP, 2 runs (2 to 4 atoms): 132 to 197 s each on 16 vCPUs (AMD EPYC, Intel Xeon)."]}